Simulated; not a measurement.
{"formula": "Ca5ZnPb3", "space_group": "P6_3/mcm", "property": "relaxed structure and formation energy", "method": {"name": "r²SCAN", "program": "our DFT code", "known_error": "On alloys and other crystals with few anions or none in our tests, it missed measured formation enthalpies by 0.05 eV per atom and volumes by 1.5% on average. Its competing phases and elements may have used one too. Put on one zero, their energies agreed within 0.13 meV per atom in nine of ten, but about one magnetic run in fifty ended in another state."}, "notes": ["A learned potential took the relaxation's first steps, and DFT finished it. No distortion of lower symmetry was looked for, except any that an order of spins or orbitals brings, so the crystal may be unstable against one.", "The values with spin–orbit coupling rest on a further run, with no atom moved. All the others leave it out. In our tests on six compounds, our DFT code and VASP differed by 0.01 eV per atom on average in the coupling's effect on the formation energy.", "The hull is built from a list of measured and predicted phases of these elements, in the same method. Most of those were relaxed by a learned potential and then loosely by DFT, which in a few left the potential's cell as it was.", "Without spin–orbit coupling, which lowers free atoms of Tl, Pb, Bi and Po, the cohesive energy is too high.", "The states at the Fermi level are averaged over about 0.1 eV.", "A label such as Ca1 counts that element's sites, in the structure's order.", "The formation energy is relative to fcc Ca, hcp Zn and fcc Pb.", "Our list of phases has no other structure of this formula, so none was compared."], "values": {"formation_energy_eV_per_atom": -0.589, "energy_above_hull_meV_per_atom": 53, "cohesive_energy_eV_per_atom": 2.85, "band_gap_eV": 0.0, "states_at_fermi_level_per_eV_per_atom": 0.73, "unenhanced_sommerfeld_coefficient_mJ_per_K2_per_mol_of_atoms": 1.71, "density_g_per_cm3": 5.52, "volume_Å3_per_atom": 29.69, "magnetic_order": "none", "formation_energy_with_spin_orbit_eV_per_atom": -0.618, "band_gap_with_spin_orbit_eV": 0.0, "states_at_fermi_level_with_spin_orbit_per_eV_per_atom": 0.68, "dimensions_of_bonding": 3, "is_polar": false, "nearest_neighbours_Å": {"Ca–Zn": 3.09, "Ca–Pb": 3.25}, "neighbours": {"Ca1": "6 Pb at 3.41 Å and 8 Ca (2 at 3.43 and 6 at 3.89 Å)", "Ca2": "2 Zn at 3.09 Å, 5 Pb (2 at 3.25, 1 at 3.26 and 2 at 3.59 Å) and 4 Ca at 3.89 Å", "Zn": "6 Ca at 3.09 Å", "Pb": "9 Ca at 3.25 to 3.59 Å"}, "shortest_distances_of_other_pairs_Å": {"Zn–Zn": 3.43}, "lowest_mixture_of_other_formulas": [{"formula": "Ca2Pb", "space_group": "Pnma", "share_of_atoms": 0.667, "formation_energy_eV_per_atom": -0.717, "structure_is_from": "the Materials Project"}, {"formula": "CaZnPb", "space_group": "P6_3mc", "share_of_atoms": 0.333, "formation_energy_eV_per_atom": -0.491, "structure_is_from": "the Materials Project"}], "energy_above_that_mixture_meV_per_atom": 53}, "structure": {"cell": {"a": 9.488, "c": 6.855}, "sites": [["Ca", "4d", "1/3", "2/3", 0], ["Ca", "6g", 0.2716, 0, 0.25], ["Zn", "2b", 0, 0, 0], ["Pb", "6g", 0.6153, 0, 0.25]], "relaxed_in": "r²SCAN", "before_relaxation": {"source": "a calculated one from the Materials Cloud three-dimensional crystals database, as copied in the data set Massive Atomic Diversity", "space_group": "P6_3/mcm", "cell": {"a": 9.405, "c": 6.731}, "sites": [["Ca", "4d", "1/3", "2/3", 0], ["Ca", "6g", 0.2729, 0, 0.25], ["Zn", "2b", 0, 0, 0], ["Pb", "6g", 0.6165, 0, 0.25]]}}, "notes_on_the_results": {"notes": ["No lower state came from starting with parallel or opposed spins."]}, "run_times": {"relaxation_and_ground_state": ["Our DFT code, r²SCAN single point, 6 runs (18 atoms): from 16 s (80 k-points, light settings) to 65 s (36 k-points, spin-polarised) on 4 vCPUs (AMD EPYC), summing to 3.7 min.", "Our DFT code, r²SCAN single point, 5 runs: from 13 s (18 atoms, 216 k-points) to 44 s (36 atoms, 48 k-points, spin-polarised, light settings) on 16 vCPUs (AMD EPYC), summing to 2.5 min.", "Our DFT code, r²SCAN relaxation (18 atoms, 96 k-points, 4 steps): 24 s on 16 vCPUs (AMD EPYC).", "Our DFT code, r²SCAN single point with band energies (18 atoms, 150 k-points, bands at 68 k-points): 22 s on 16 vCPUs (AMD EPYC).", "Our DFT code, r²SCAN single point with density of states (18 atoms, 45 k-points, 360-point k-mesh for the density of states): 14 s on 16 vCPUs (AMD EPYC).", "Our DFT code, r²SCAN+SOC single point with density of states (18 atoms, 45 k-points, 360-point k-mesh for the density of states): 53 s on 16 vCPUs (AMD EPYC).", "Together these used 86 vCPU-minutes."]}}